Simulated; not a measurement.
{"property": "binding energies and charge levels of a defect pair", "host": "orthorhombic Si₂N₂O", "formula": "Si2N2O", "space_group": "Cmc2_1", "defect": "a vacancy of O next to a vacancy of Si", "symbol": "v_O–v_Si", "method": "The defects' values and the gaps are calculated by DFT, and not measured. The main ones are the hybrid HSE06's, with PBE0's and r²SCAN's beside them where those were obtained. The program is the DFT code (and for some runs version 0.2.0), a plane-wave PAW code, at 420 eV, with one mean-value k-point in each supercell. In every functional the cell is held at r²SCAN's lattice, and the host's sites and the distances between them are r²SCAN's. At each charge r²SCAN relaxed many starts in the small cell (sites, bonds made or broken, spins and random moves), and the best of those in the main cell. HSE06 then relaxed the best few at the charges that might be stable, with further starts where a carrier might settle on one atom. PBE0, whose gap is wider, relaxed HSE06's lowest states again. Charged cells have Kumagai and Oba's correction (Phys. Rev. B 89, 195205), by our own code, with the static permittivity. Band edges are the perfect crystal's in the same functional, a hybrid's from a coarse mesh plus r²SCAN's change to a fine one, and they aren't shifted to the measured gap. As a check of the size, r²SCAN's lowest structures were relaxed again in the large cell. There is no spin–orbit coupling, dispersion term or vibrational energy. Each run's spin is collinear and fixed. Open shells with no net spin were tried only on dangling bonds in a covalent crystal, or where some moments had turned over by themselves. Holes on separate anions were mostly tried only with parallel spins, so their net spin is undecided.", "known_error": "Against 60 measured levels of pairs, most of them in Si and none a deep one in an oxide, this method's HSE06 missed by 0.09 eV on average and by at most 0.42, so close levels or spins may be in the wrong order, and 14 of the 60 came out metastable or at or beyond a band's edge. Against 18 measured binding energies HSE06 missed by 0.21 eV on average and by at most 0.74, nearly always binding too strongly. Other functionals' values weren't checked against measurements. Levels in wide-gap oxides and nitrides are probably less sure, since they move with the share of exact exchange. The large cell moved about 95% of r²SCAN's levels and bindings by 0.09 eV or less, though it tends to move a layered host's further. Searching 61 defects again, with three times the random moves, found a lower state in HSE06 for 5 of them, by 0.2 to 0.5 eV, and at 7 of 183 stable charges.", "definitions": "The two parts are nearest neighbours of their kinds of site, and an interstitial lies beside its partner or on an atom beside it. A binding energy is the separate parts' energy less the pair's, so it's positive where they attract. At a fixed charge the parts share it in the cheapest way that their counted states allow, which may leave a hole (h⁺) or an electron (e⁻) to the crystal. At a given Fermi level each has its own stable charge, and electrons come and go at that level. A neutral defect is the lowest of its neutral state and its charged ones with their carriers given to the crystal, at the band's edge or self-trapped. Each charge has the lowest sites, shape and spin that were found for it, so a level may join states on unlike sites. Levels are thermodynamic. Stable charges, structures and unlabelled values are HSE06's. A level at or just beyond an edge is of a localised state, and may lie inside the real gap, above all where HSE06's is too narrow. Another functional's values are for the same charges, from its own valence band, and may lie outside its own gap. They're left out where no such state was obtained in it, or its lowest isn't counted. A state isn't counted if a carrier has over 30% of its weight spread on the far half of the atoms, so shallow, hydrogen-like levels are missing, and such a donor or acceptor shows as charged across the gap. Nor is one in which the host breaks down at an extreme charge, by joining its anions with more holes than the parts bring or by further atoms leaving their sites, though most that have a milder charge's shape do count, as do most pairs with v_O at +2. Such states weren't searched in full. A state's energy is its cell's less the perfect cell's, with its electrons exchanged at the valence band's top and no reservoir for its atoms. Its nearest atoms are in Å from its middle. An atom's moment is the spin in its share of the cell, which can be a neighbour's dangling bond's. A small v is a vacancy.", "notes_with_values_in_HSE06_unless_they_name_another_method": ["Some of these results are doubtful; see the notes after them."], "band_gap_eV": {"HSE06": 6.61, "PBE0": 7.36, "r2SCAN": 5.61}, "binding_energies": {"at_fixed_charge": [{"reaction": "v_O(+2) + v_Si(0) → v_O–v_Si(+2)", "binding_eV": {"HSE06": 4.36, "r2SCAN": 4.24}}, {"reaction": "v_O(0) + v_Si(0) → v_O–v_Si(0)", "binding_eV": {"HSE06": 3.09, "PBE0": 3.1, "r2SCAN": 3.47, "r2SCAN_in_the_large_cell": 3.44}}, {"reaction": "v_O(0) + v_Si(-1) → v_O–v_Si(-1)", "binding_eV": {"HSE06": 3.65, "PBE0": 3.67, "r2SCAN": 3.84, "r2SCAN_in_the_large_cell": 3.69}}, {"reaction": "v_O(0) + v_Si(-2) → v_O–v_Si(-2)", "binding_eV": {"HSE06": 2.97, "PBE0": 2.98, "r2SCAN": 3.09, "r2SCAN_in_the_large_cell": 3.04}}, {"reaction": "v_O(0) + v_Si(-3) → v_O–v_Si(-3)", "binding_eV": {"HSE06": 2.57, "PBE0": 2.57, "r2SCAN": 2.44, "r2SCAN_in_the_large_cell": 2.44}}, {"reaction": "v_O(0) + v_Si(-4) → v_O–v_Si(-4)", "binding_eV": {"HSE06": 1.45, "PBE0": 1.45, "r2SCAN": 1.38, "r2SCAN_in_the_large_cell": 1.49}}], "by_fermi_level_in_HSE06": [{"fermi_level": "the valence band's top", "reaction": "v_O(+2) + v_Si(+1) + e⁻ → v_O–v_Si(+2)", "binding_eV": {"HSE06": 3.12}}, {"fermi_level": "mid-gap", "reaction": "v_O(0) + v_Si(-2) → v_O–v_Si(-2)", "binding_eV": {"HSE06": 2.97}}, {"fermi_level": "the conduction band's bottom", "reaction": "v_O(-2) + v_Si(-4) → v_O–v_Si(-4) + 2 e⁻", "binding_eV": {"HSE06": 0.25}}], "between_neutral_defects_in_HSE06": {"binding_eV": {"HSE06": 3.09}, "with_their_carriers_in_the_crystal": []}}, "stable_charges_in_HSE06": [2, 0, -1, -2, -3, -4], "charge_transition_levels": [{"transition": "(+2/0)", "above_valence_band_eV": {"HSE06": 1.96, "r2SCAN": 1.04}, "below_conduction_band_in_HSE06_eV": 4.64}, {"transition": "(0/-1)", "above_valence_band_eV": {"HSE06": 2.32, "PBE0": 2.7, "r2SCAN": 1.72, "r2SCAN_in_the_large_cell": 1.77}, "below_conduction_band_in_HSE06_eV": 4.29}, {"transition": "(-1/-2)", "above_valence_band_eV": {"HSE06": 3.12, "PBE0": 3.51, "r2SCAN": 2.54, "r2SCAN_in_the_large_cell": 2.58}, "below_conduction_band_in_HSE06_eV": 3.48}, {"transition": "(-2/-3)", "above_valence_band_eV": {"HSE06": 4.2, "PBE0": 4.59, "r2SCAN": 3.44, "r2SCAN_in_the_large_cell": 3.38}, "below_conduction_band_in_HSE06_eV": 2.41}, {"transition": "(-3/-4)", "above_valence_band_eV": {"HSE06": 5.61, "PBE0": 6.01, "r2SCAN": 4.99, "r2SCAN_in_the_large_cell": 4.95}, "below_conduction_band_in_HSE06_eV": 0.99}], "levels_of_metastable_charges_between": [{"transition": "(+2/+1)", "above_valence_band_eV": {"HSE06": 2.49, "r2SCAN": 1.33}, "below_conduction_band_in_HSE06_eV": 4.11}, {"transition": "(+1/0)", "above_valence_band_eV": {"HSE06": 1.44, "PBE0": 1.84, "r2SCAN": 0.74, "r2SCAN_in_the_large_cell": 0.76}, "below_conduction_band_in_HSE06_eV": 5.17}], "parts_alone": {"v_O": {"stable_charges_in_HSE06": [2, 0, -1, -2], "charge_transition_levels": [{"transition": "(+2/0)", "above_valence_band_eV": {"HSE06": 1.33, "PBE0": 1.72, "r2SCAN": 0.65, "r2SCAN_in_the_large_cell": 0.65}, "below_conduction_band_in_HSE06_eV": 5.28}, {"transition": "(0/-1)", "above_valence_band_eV": {"HSE06": 5.75, "PBE0": 6.15, "r2SCAN": 5.02, "r2SCAN_in_the_large_cell": 5.03}, "below_conduction_band_in_HSE06_eV": 0.86}, {"transition": "(-1/-2)", "above_valence_band_eV": {"HSE06": 6.27, "PBE0": 6.66, "r2SCAN": 5.6, "r2SCAN_in_the_large_cell": 5.62}, "below_conduction_band_in_HSE06_eV": 0.34}], "levels_of_metastable_charges_between": [{"transition": "(+2/+1)", "above_valence_band_eV": {"HSE06": 1.67, "PBE0": 2.07, "r2SCAN": 0.87, "r2SCAN_in_the_large_cell": 0.88}, "below_conduction_band_in_HSE06_eV": 4.93}, {"transition": "(+1/0)", "above_valence_band_eV": {"HSE06": 0.99, "PBE0": 1.37, "r2SCAN": 0.43, "r2SCAN_in_the_large_cell": 0.42}, "below_conduction_band_in_HSE06_eV": 5.62}]}, "v_Si": {"stable_charges_in_HSE06": [1, 0, -2, -3, -4], "charge_transition_levels": [{"transition": "(+1/0)", "above_valence_band_eV": {"HSE06": 1.24, "r2SCAN": 0.6}, "below_conduction_band_in_HSE06_eV": 5.36}, {"transition": "(0/-2)", "above_valence_band_eV": {"HSE06": 2.66, "PBE0": 3.05, "r2SCAN": 1.94, "r2SCAN_in_the_large_cell": 1.97}, "below_conduction_band_in_HSE06_eV": 3.95}, {"transition": "(-2/-3)", "above_valence_band_eV": {"HSE06": 3.8, "PBE0": 4.19, "r2SCAN": 2.8, "r2SCAN_in_the_large_cell": 2.78}, "below_conduction_band_in_HSE06_eV": 2.81}, {"transition": "(-3/-4)", "above_valence_band_eV": {"HSE06": 4.49, "PBE0": 4.88, "r2SCAN": 3.93, "r2SCAN_in_the_large_cell": 4.0}, "below_conduction_band_in_HSE06_eV": 2.11}], "levels_of_metastable_charges_between": [{"transition": "(0/-1)", "above_valence_band_eV": {"HSE06": 2.88, "PBE0": 3.27, "r2SCAN": 2.1, "r2SCAN_in_the_large_cell": 2.02}, "below_conduction_band_in_HSE06_eV": 3.73}, {"transition": "(-1/-2)", "above_valence_band_eV": {"HSE06": 2.44, "PBE0": 2.82, "r2SCAN": 1.78, "r2SCAN_in_the_large_cell": 1.92}, "below_conduction_band_in_HSE06_eV": 4.17}]}}, "states": [{"method": "HSE06", "charge": 2, "stable_for_fermi_levels_eV": [0.0, 1.96], "net_spin_μB": 0, "structure": "One N lies 0.94 Å from a 4-fold site of Si, with 2 N at 1.29 to 1.31 Å. A 2-fold site of O is empty, 2.51 Å from the N. A 3-fold site of N is empty, 1.98 Å from the N. The two empty sites are 2.77 Å apart. Of the host's other atoms, these have drawn together: Si–Si from 3.04 to 2.48 Å.", "energy_eV": {"HSE06": 1211.509}, "of_which_Kumagai_Oba_correction_eV": 0.718, "nearest_atoms": ["N -1.01 -0.12 0.63", "N -1.05 1.00 1.27", "N -0.78 -1.26 1.22", "Si -0.23 -1.42 -2.10", "Si -1.31 0.81 -2.10", "Si 3.64 -0.13 0.35", "O 1.36 -1.60 -1.71"], "next_state_found": {"method": "HSE06", "higher_by_eV": {"HSE06": 2.62}, "net_spin_μB": 4, "structure": "A 2-fold site of O is empty. A 4-fold site of Si is empty. The two empty sites are 1.62 Å apart. Its largest moments, in μB, are 1.54 on N, 0.94 on N and 0.87 on N."}}, {"method": "HSE06", "charge": 1, "stable_for_fermi_levels_eV": null, "net_spin_μB": 3, "structure": "A 2-fold site of O is empty. A 4-fold site of Si is empty. The two empty sites are 1.62 Å apart. Its largest moments, in μB, are 0.92 on N, 0.85 on N and 0.82 on N.", "energy_eV": {"HSE06": 1214.001}, "of_which_Kumagai_Oba_correction_eV": 0.079}, {"method": "HSE06", "charge": 0, "stable_for_fermi_levels_eV": [1.96, 2.32], "net_spin_μB": 2, "structure": "A 2-fold site of O is empty. A 4-fold site of Si is empty. The two empty sites are 1.62 Å apart. Its largest moments, in μB, are 0.78 on N, 0.75 on N and 0.21 on N.", "energy_eV": {"HSE06": 1215.438}, "of_which_Kumagai_Oba_correction_eV": 0, "nearest_atoms": ["N -1.74 1.07 0.63", "N -1.07 -1.76 0.60", "N -1.02 -0.26 -2.00", "Si 2.83 -0.26 -0.17"], "next_state_found": {"method": "HSE06", "higher_by_eV": {"HSE06": 0.03}, "net_spin_μB": 0, "structure": "One Si lies between the sites, with 1 O at 1.63 Å, 3 N at 1.72 to 1.81 Å and 1 Si at 2.44 Å. A 2-fold site of O is empty, 3.75 Å from the Si. A 4-fold site of Si is empty, 1.06 Å from the Si. A 4-fold site of Si is empty, 2.37 Å from the Si. Of the host's other atoms, these have drawn together: N–N from 2.81 to 1.53 Å."}}, {"method": "HSE06", "charge": -1, "stable_for_fermi_levels_eV": [2.32, 3.12], "net_spin_μB": 1, "structure": "A 2-fold site of O is empty. A 4-fold site of Si is empty. The two empty sites are 1.62 Å apart. Its largest moments, in μB, are 0.78 on N.", "energy_eV": {"HSE06": 1217.755}, "of_which_Kumagai_Oba_correction_eV": 0.426, "nearest_atoms": ["N -1.02 -1.80 0.57", "N -1.82 1.13 0.61", "N -1.01 -0.26 -1.98", "Si 2.81 -0.25 -0.16"]}, {"method": "HSE06", "charge": -2, "stable_for_fermi_levels_eV": [3.12, 4.2], "net_spin_μB": 0, "structure": "A 2-fold site of O is empty. A 4-fold site of Si is empty. The two empty sites are 1.62 Å apart.", "energy_eV": {"HSE06": 1220.878}, "of_which_Kumagai_Oba_correction_eV": 1.364, "nearest_atoms": ["N -1.00 -1.82 0.62", "N -1.83 1.14 0.65", "N -0.93 -0.24 -2.02", "Si 2.77 -0.26 -0.16"]}, {"method": "HSE06", "charge": -3, "stable_for_fermi_levels_eV": [4.2, 5.61], "net_spin_μB": 1, "structure": "A 2-fold site of O is empty. A 4-fold site of Si is empty. The two empty sites are 1.62 Å apart. Its largest moments, in μB, are 0.68 on Si.", "energy_eV": {"HSE06": 1225.079}, "of_which_Kumagai_Oba_correction_eV": 2.788, "nearest_atoms": ["Si 2.29 -0.16 -0.12", "N -1.01 -1.82 0.63", "N -1.87 1.15 0.65", "N -0.95 -0.25 -2.03"]}, {"method": "HSE06", "charge": -4, "stable_for_fermi_levels_eV": [5.61, 6.61], "net_spin_μB": 0, "structure": "A 2-fold site of O is empty. A 4-fold site of Si is empty. The two empty sites are 1.62 Å apart.", "energy_eV": {"HSE06": 1230.691}, "of_which_Kumagai_Oba_correction_eV": 4.736, "nearest_atoms": ["Si 1.99 -0.06 -0.08", "N -1.05 -1.83 0.63", "N -1.95 1.15 0.65", "N -0.98 -0.27 -2.04"]}], "search": {"charges_tried": [-6, -5, -4, -3, -2, -1, 0, 1, 2], "r2SCAN_relaxations_in_the_small_cell": 433, "r2SCAN_relaxations_in_the_main_cell": 51, "HSE06_relaxations": 20}, "host_crystal": {"lattice": "relaxed in r²SCAN", "primitive_cell_Å": ["0.0000 0.0000 4.8561", "4.4422 2.7507 0.0000", "-4.4422 2.7507 0.0000"], "atoms_Å": ["Si -2.8714 3.5795 4.8557", "Si 2.8714 1.9219 2.4276", "Si 2.8714 3.5795 4.8557", "Si -2.8714 1.9219 2.4276", "O 0.0000 1.1598 0.2482", "O 0.0000 4.3416 2.6763", "N -2.5025 3.4336 3.1812", "N 2.5025 2.0679 0.7531", "N 2.5025 3.4336 3.1812", "N -2.5025 2.0679 0.7531"], "static_permittivity_in_r2SCAN_xx_yy_zz": [5.3, 6.1, 6.4], "supercells": {"small": {"atoms": 80, "nearest_image_Å": 10.4}, "main": {"atoms": 160, "nearest_image_Å": 13.5, "matrix": [[-2, 2, 1], [-2, -2, -1], [0, -2, 1]], "k_point": [0.23, 0.27, -0.25]}, "large": {"atoms": 320, "nearest_image_Å": 17.2}}}, "notes_on_the_results": {"notes_with_values_in_HSE06_unless_they_name_another_method": ["v_O–v_Si(+2) has more of the host's atoms off their sites than at -2, so its further carriers may be held by the rearranged host as much as by the defect.", "v_O–v_Si(+2) wasn't searched in full, and its shape wasn't carried to further charges.", "v_O–v_Si(0) has another spin within 0.1 eV, so its spin is undecided.", "v_O–v_Si(-3) has a charge correction of 2.8 eV, so its energy is less sure.", "v_O–v_Si(-4) has a charge correction of 4.7 eV, so its energy is less sure.", "v_Si(+1) wasn't searched in full, and its shape wasn't carried to further charges or to pairs, so a pair's binding against it may be too weak.", "v_Si(-2) has more of the host's atoms off their sites than at -4, so its further carriers may be held by the rearranged host as much as by the defect.", "v_Si(-3) has a charge correction of 2.6 eV, so its energy is less sure.", "v_Si(-4) has a charge correction of 4.5 eV, so its energy is less sure.", "v_Si(-4) fits a point charge poorly, so its correction may be off by 0.2 eV, by a rough estimate.", "In r²SCAN, at some Fermi levels, the atoms of v_Si are lower as another defect of charge +2, which isn't counted. There: One N lies 0.82 Å from a 4-fold site of Si, with 2 N at 1.31 to 1.34 Å. A 3-fold site of N is empty, 1.85 Å from the N. Of the host's other atoms, these have drawn together: N–Si from 3.23 to 2.08 Å."]}, "run_times": ["search of many r²SCAN relaxations, four at a time, in the small cell, 15 runs (78 to 79 atoms): 484 to 2,286 s each on 16 vCPUs (AMD EPYC).", "r²SCAN relaxation, in the main cell, 57 runs: 28 to 555 s each on 8 vCPUs (AMD EPYC, Intel Xeon).", "HSE06 band edges, in the primitive cell (10 atoms): 25 s on 32 vCPUs (AMD EPYC).", "r²SCAN band edges, in the primitive cell, 2 runs (10 atoms): 5 to 22 s each on 32 vCPUs (AMD EPYC).", "HSE06 relaxation, in the main cell, 21 runs: 6 to 15 s each on one H100.", "r²SCAN relaxation, in the large cell, 8 runs: 4 to 9 s each on one H100.", "PBE0 relaxation, in the main cell, 8 runs: 5 to 9 s each on one H100.", "PBE0 band edges, in the primitive cell (10 atoms): 18 s on 32 vCPUs (AMD EPYC)."]}